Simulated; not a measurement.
{"formula": "Mo2BC", "space_group": "Cmcm", "property": "phonon spectrum", "method": {"name": "harmonic phonons by finite displacements in r²SCAN", "program": "The DFT code for the forces and phonopy 4.13 for the interpolation, with our own scripts for the force constants and sums", "known_error": "In our tests on crystals that r²SCAN makes metals without moments, the entropy at 298 K was typically 2% from the measured one and at worst 13% too low (13 crystals), the highest optical frequency at Γ, without any longitudinal shift, typically 4% and at worst 14% (14), and the zone's boundary wasn't tested."}, "notes": ["The force constants are from frozen waves at 21 distinct wavevectors, on a superlattice that is at least 12 Å across.", "The electrons are smeared by 0.15 eV, which weakens any anomaly that comes from the Fermi surface.", "The sums over the modes are given whether or not the crystal survives to each temperature, and leave out anharmonicity, thermal expansion and the electrons' part.", "The k-points can move a metal's low modes far: in our tests a denser mesh raised one by half in one metal, and made a large imaginary one real in another.", "An instability that the Fermi surface causes between the calculated wavevectors could be missed, as could a weak one to a uniform strain.", "The Debye temperature is that of a Debye spectrum with the same mean frequency, and can lie far from the usual one, which rests on the sound waves.", "Wavevectors q are in the reciprocal axes of the conventional cell. After ≡ comes the shortest equivalent one."], "caution": "Some of these results are doubtful; see the notes after them.", "structure": {"cell": {"a": 3.098, "b": 17.408, "c": 3.065}, "sites": [["Mo", "4c", 0, 0.0718, 0.25], ["Mo", "4c", 0, 0.3153, 0.25], ["B", "4c", 0, 0.4716, 0.25], ["C", "4c", 0, 0.1914, 0.25]], "relaxed_in": "r²SCAN", "starting_structure": "a calculated one from the Materials Project"}, "values": {"has_imaginary_modes": false, "highest_frequency_cm-1": 779, "optical_frequencies_at_gamma_cm-1": [148, 150, 152, 156, 188, 192, 225, 241, 270, 339, 343, 478, 478, 480, 502, 573, 585, 591, 650, 678, 763], "frequencies_at_zone_boundary_cm-1": {"q = (1, 0, 0) ≡ (0, 1, 0)": [84, 84, 87, 89, 131, 159, 166, 167, 182, 186, 244, 280, 337, 342, 476, 483, 486, 502, 572, 586, 592, 647, 679, 761], "q = (0, 0, 1/2)": [100, 100, 158, 158, 188, 188, 191, 191, 221, 221, 260, 260, 471, 471, 585, 585, 602, 602, 614, 614, 686, 686, 735, 735], "q = (1/2, 1/2, 0)": [111, 119, 156, 159, 167, 183, 201, 214, 225, 245, 256, 260, 448, 491, 540, 592, 592, 615, 620, 644, 655, 688, 691, 762], "q = (1, 0, 1/2) ≡ (0, 1, 1/2)": [114, 114, 152, 152, 158, 158, 219, 219, 221, 221, 252, 252, 471, 471, 586, 586, 600, 600, 615, 615, 683, 683, 735, 735], "q = (1/2, 1/2, 1/2)": [125, 125, 158, 158, 166, 166, 207, 207, 222, 222, 281, 281, 477, 477, 534, 534, 538, 538, 628, 628, 681, 681, 720, 720]}, "dispersion_cm-1": {"(ζ, 0, 0)": {"ζ = 0": [0, 0, 0, 148, 150, 152, 156, 188, 192, 225, 241, 270, 339, 343, 478, 478, 480, 502, 573, 585, 591, 650, 678, 763], "ζ = 1/4*": [122, 123, 139, 164, 177, 177, 181, 215, 222, 239, 247, 272, 460, 494, 522, 553, 555, 565, 577, 614, 625, 658, 669, 757], "ζ = 1/2": [112, 121, 155, 160, 163, 190, 201, 206, 230, 245, 255, 260, 448, 491, 540, 592, 593, 615, 620, 643, 654, 688, 690, 763], "ζ = 3/4*": [122, 126, 136, 146, 166, 188, 207, 214, 219, 233, 255, 270, 461, 495, 519, 553, 555, 559, 579, 611, 628, 660, 667, 759], "ζ = 1": [84, 84, 87, 89, 131, 159, 166, 167, 182, 186, 244, 280, 337, 342, 476, 483, 486, 502, 572, 586, 592, 647, 679, 761]}, "(0, ζ, 0)": {"ζ = 0": [0, 0, 0, 148, 150, 152, 156, 188, 192, 225, 241, 270, 339, 343, 478, 478, 480, 502, 573, 585, 591, 650, 678, 763], "ζ = 1/4*": [22, 23, 39, 138, 141, 156, 162, 189, 190, 219, 241, 272, 340, 342, 477, 478, 481, 502, 573, 585, 591, 650, 678, 763], "ζ = 1/2": [43, 44, 76, 124, 125, 161, 166, 185, 188, 203, 242, 275, 340, 341, 476, 480, 483, 502, 572, 586, 591, 649, 678, 762], "ζ = 3/4*": [65, 65, 106, 106, 110, 165, 166, 174, 184, 190, 244, 279, 338, 342, 476, 482, 485, 502, 572, 586, 592, 647, 679, 762], "ζ = 1": [84, 84, 87, 89, 131, 159, 166, 167, 182, 186, 244, 280, 337, 342, 476, 483, 486, 502, 572, 586, 592, 647, 679, 761]}, "(0, 0, ζ)": {"ζ = 0": [0, 0, 0, 148, 150, 152, 156, 188, 192, 225, 241, 270, 339, 343, 478, 478, 480, 502, 573, 585, 591, 650, 678, 763], "ζ = 1/8*": [62, 71, 111, 157, 160, 164, 173, 197, 199, 221, 257, 269, 406, 421, 471, 503, 512, 518, 573, 585, 587, 654, 675, 770], "ζ = 1/4": [119, 120, 140, 167, 169, 173, 179, 214, 218, 226, 267, 275, 457, 513, 522, 548, 552, 576, 577, 588, 612, 662, 671, 779], "ζ = 3/8*": [112, 129, 142, 166, 168, 192, 201, 205, 210, 226, 261, 272, 456, 497, 574, 582, 588, 595, 605, 611, 675, 675, 681, 771], "ζ = 1/2": [100, 100, 158, 158, 188, 188, 191, 191, 221, 221, 260, 260, 471, 471, 585, 585, 602, 602, 614, 614, 686, 686, 735, 735]}}, "density_of_states": {"bin_width_cm-1": 40, "percent_of_modes": [0, 1, 4, 10, 13, 13, 8, 0, 0, 0, 1, 6, 5, 4, 8, 10, 8, 2, 2, 3]}, "mean_frequency_cm-1": 390, "mean_frequency_by_element_cm-1": {"Mo": 199, "B": 583, "C": 578}, "debye_temperature_of_the_mean_frequency_K": 748, "widest_gap_cm-1": 56, "branch_groups": [{"branches": 12, "range_cm-1": [0, 281], "kinetic_energy_percent": {"Mo": 97}}, {"branches": 12, "range_cm-1": [337, 779], "kinetic_energy_percent": {"B": 48, "C": 48}}], "zero_point_energy_meV_per_atom": 72.5, "vibrational_free_energy_meV_per_atom": {"50 K": 72, "100 K": 71, "200 K": 63, "298 K": 48, "600 K": -33, "1000 K": -194}, "vibrational_entropy_J_per_K_mol_atoms": {"50 K": 0.9, "100 K": 4.1, "200 K": 11.4, "298 K": 17.9, "600 K": 32.5, "1000 K": 44.5}, "isochoric_heat_capacity_J_per_K_mol_atoms": {"50 K": 2.4, "100 K": 7.4, "200 K": 14.1, "298 K": 18.2, "600 K": 22.8, "1000 K": 24.1}, "isochoric_specific_heat_at_298_K_J_per_g_K": 0.339, "mean_on_site_force_constant_N_per_m": {"Mo": 266, "B": 226, "C": 244}, "rms_displacement_along_one_axis_at_298_K_Å": null, "rms_displacement_along_one_axis_at_0_K_Å": null, "rms_displacement_by_axis_at_298_K_Å": null}, "measured": ["Measured: Debye temperature 529 K (orthorhombic, polycrystal, calorimetric, computed per mole of Mo atoms, not per all atoms).", "Measured: Debye temperature 529 K (complex orthorhombic, calorimetric, nominal composition).", "Measured: Debye temperature 529 K (orthorhombic, calorimetric, counted per Mo atom only)."], "ground_state": {"method": "r²SCAN", "program": "dft", "energy_above_hull_meV_per_atom": 63, "magnetic_order": "none"}, "notes_on_the_results": {"notes": ["No mode is imaginary at the wavevectors that were calculated. Between them the interpolation dips to 8i cm⁻¹ in a few modes, which is probably its own error.", "The zone's boundary is listed only where a wave doubles the cell. The softest mode there has 91% of its kinetic energy on Mo, and moves the atoms mostly along a.", "The displacements are unsettled and may be far off, and the sums at 50 to 200 K are less sure than the rest, since they rest on the longest waves, which the interpolation makes too soft.", "The dispersion's lines are in the reciprocal axes of the conventional cell, and run from Γ up to the wave that doubles the primitive cell. A point with * is interpolated, which is least sure for the lowest branches, and can make a real mode imaginary. Here the interpolation may well make the lowest modes too soft."]}, "run_times": {"this_property": ["r²SCAN single point (8 atoms, 1,280 k-points): 10 s on 4 vCPUs (AMD EPYC).", "r²SCAN single point, 129 runs: from 12 s (8 atoms, 1,280 k-points) to 2.7 min (32 atoms, 320 k-points) on 16 vCPUs, summing to 2.4 h.", "phonopy, phonon spectrum and thermal properties from given force constants (8 atoms): 2 s on 4 vCPUs (AMD EPYC).", "phonopy, phonon density of states from given force constants (8 atoms): 2 s on 4 vCPUs (AMD EPYC).", "phonopy, phonon dispersion from given force constants (8 atoms): 1 s on 4 vCPUs (AMD EPYC).", "Together these used 38 vCPU-hours."]}}